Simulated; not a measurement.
{"formula": "Cu2CdSiSe2S2", "space_group": "C2", "property": "second-order optical susceptibility", "method": {"name": "r²SCAN perturbation theory to third order, for the electrons at low frequency with the ions held", "program": "The DFT code, with our own scripts for the figures over directions", "known_error": "In our tests on CdTe, ZnGeP₂, GaAs and ZnO, whose gaps in r²SCAN are under 1.5 eV, the largest entries were 1.2, 1.2, 1.35 and 3.2 times those measured with infrared light (ZnO's by Zu et al., arXiv:2304.14532), and a smaller entry was far rougher."}, "notes": ["The response has local fields but no excitons, and keeps r²SCAN's own gap, which is about 1.1 eV on its k-mesh, though a mesh can miss the band edges.", "d is half of χ⁽²⁾, in Voigt's notation with x along a, y along b and z normal to both. Symmetry, and Kleinman's at low frequency, gives the entries that aren't listed, and all change sign in the inverted crystal.", "A powder's d is Kurtz and Perry's root mean square over orientations, which ignores phase matching. The largest d is a size, without its sign.", "Copper's filled 3d levels lie too high in r²SCAN, which often makes the gap far too narrow, so the electrons' response may be several times too large.", "The remaining notes are on the crystal's structure and ground state.", "r²SCAN puts Cu's and Ag's filled d levels too high, so such a compound's gap is typically 0.6 to 1.1 eV too narrow, and can close."], "values": {"powder_d_pm_per_V": 12.8, "largest_d_with_pump_and_harmonic_polarised_alike_pm_per_V": 21.1, "light_polarised_for_that_d": "at θ = 41° from z and φ = 66° from x", "d_pm_per_V": {"d23": -14.7, "d14": -8.88, "d16": 8.0, "d22": -3.21}, "refractive_indices_for_light_polarised": {"at θ = 63° from z and φ = 180° from x": 2.722, "along b": 2.744, "at θ = 27° from z and φ = 0° from x": 2.776}, "miller_ratio_pm_per_V": 0.046}, "structure": {"cell": {"a": 11.878, "b": 5.59, "c": 5.598, "beta": 117.18}, "sites": [["Cu", "4c", 0.2504, 0, 0.2791], ["Cd", "2a", 0, 0.4972, 0], ["Si", "2b", 0, 0.018, 0.5], ["Se", "4c", 0.1342, 0.7866, 0.8546], ["S", "4c", 0.1269, 0.2277, 0.4059]], "relaxed_in": "r²SCAN", "starting_structure": "a calculated one from the Open Quantum Materials Database"}, "ground_state": {"method": "r²SCAN", "program": "dft", "energy_above_hull_meV_per_atom": 12, "magnetic_order": "none"}, "notes_on_the_results": {"notes": ["Miller's ratio is the powder's d over the cube of the mean linear susceptibility. The run bounds its own numerical error at 0.02 pm/V in an entry of d."]}, "run_times": {"this_property": ["r²SCAN DFPT Raman tensors and χ⁽²⁾ with their ground state (8 atoms, 4×4×4 k-mesh, 9×9×9 k-mesh for the density and further k-points of its own for the field's response): 14 min on 16 vCPUs (AMD EPYC)."]}}